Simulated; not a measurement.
{"formula": "TlNdS2", "space_group": "R-3m", "property": "Seebeck coefficient against doping and temperature", "of": {"carriers": "electrons"}, "method": {"name": "Boltzmann equation at a constant relaxation time, on r²SCAN's bands with spin–orbit coupling and without rVV10", "program": "VASP 6.6.1 and BoltzTraP2 26.3.1", "known_error": "In our only tests with gaps over 1 eV in r²SCAN, on three oxides and TiCoSb, whose gaps reach 2.2 eV, it fell short of all 14 measured coefficients, typically by a third."}, "notes": ["The bands are VASP's, with its own PAW files, since our DFT code can't give spin–orbit coupling with the PAW files that we made to hold 4f in the core. So their gap without the coupling can differ from the ground state's.", "BoltzTraP2 interpolated the bands from 414 k-points that symmetry leaves distinct, and misses further points near the edges by about 1 meV.", "Each mass is that of one parabolic band with as many electrons and the same conductivity or Seebeck coefficient.", "While one sign of carrier conducts, the coefficient depends on how the relaxation time changes with energy, and not on its length. The second set of values has scattering in proportion to the density of states, which in doped crystals missed measurements by more, nearly always falling short, and sometimes had the wrong sign.", "Doping only moves the Fermi level in the static crystal's bands, which is crude at 10²¹ per cm³. Phonon drag and polarons are left out, and whether the crystal can be so doped or so heated isn't calculated.", "The remaining notes are on the crystal's structure and ground state.", "Nd is calculated as trivalent, with its 4f electrons held in the core, so their moment and levels are left out. Its PAW file is pslibrary's, regenerated with an added f projector that was set by agreement with VASP.", "The gap in r²SCAN+rVV10 is typically 20 to 30% too narrow, by our tests.", "The ground state's values with spin–orbit coupling are our DFT code's without it, plus the changes that VASP finds in r²SCAN, since our DFT code can't add it with our PAW files that hold 4f electrons in the core."], "caution": "Some of these results are doubtful; see the notes after them.", "structure": {"cell": {"a": 4.145, "c": 22.288}, "sites": [["Tl", "3a", 0, 0, 0], ["Nd", "3b", 0, 0, 0.5], ["S", "6c", 0, 0, 0.2358]], "relaxed_in": "r²SCAN+rVV10", "starting_structure": "a calculated one from the Materials Project"}, "values": {"net_doping_per_cm3": [1e+18, 1e+19, 1e+20, 1e+21], "seebeck_coefficient_microvolt_per_K": {"300 K": [-644, -446, -253, -84], "600 K": [-723, -525, -328, -139], "900 K": [-769, -570, -373, -181]}, "seebeck_coefficient_with_scattering_by_density_of_states_microvolt_per_K": {"300 K": [-589, -392, -205, -72], "600 K": [-686, -488, -293, -113], "900 K": [-730, -532, -334, -143]}, "seebeck_coefficient_by_axis_microvolt_per_K": {"a": {"300 K": [-646, -448, -255, -85], "600 K": [-724, -525, -328, -138], "900 K": [-766, -568, -370, -177]}, "c": {"300 K": [-597, -399, -204, -47], "600 K": [-703, -506, -312, -177], "900 K": [-836, -638, -445, -289]}}, "conductivity_over_relaxation_time_1e18_per_ohm_m_s": {"300 K": [0.031, 0.31, 3.0, 28], "600 K": [0.028, 0.28, 2.8, 27], "900 K": [0.026, 0.26, 2.6, 25]}, "conductivity_over_relaxation_time_by_axis_1e18_per_ohm_m_s": {"a": {"300 K": [0.044, 0.44, 4.4, 42], "600 K": [0.041, 0.41, 4.1, 39], "900 K": [0.038, 0.38, 3.8, 36]}, "c": {"300 K": [0.0039, 0.039, 0.36, 1.8], "600 K": [0.0026, 0.026, 0.25, 1.9], "900 K": [0.0026, 0.026, 0.26, 2.7]}}, "fermi_level_above_the_conduction_band_bottom_eV": {"300 K": [-0.13, -0.07, 0.0, 0.1], "600 K": [-0.31, -0.19, -0.07, 0.09], "900 K": [-0.51, -0.33, -0.15, 0.06]}, "conductivity_mass_in_electron_masses": {"300 K": [0.92, 0.92, 0.93, 0.99], "600 K": [0.99, 0.99, 1.0, 1.1], "900 K": [1.1, 1.1, 1.1, 1.1]}, "seebeck_mass_in_electron_masses": {"300 K": [3.2, 3.2, 3.2, 2.9], "600 K": [3.0, 3.0, 2.9, 2.7], "900 K": [2.8, 2.8, 2.8, 2.7]}, "highest_power_factor_over_relaxation_time_1e10_W_per_m_K2_s": {"300 K": 26, "600 K": 53, "900 K": 82}, "doping_at_that_power_factor_per_cm3": {"300 K": 4e+20, "600 K": 7e+20, "900 K": 1e+21}, "seebeck_coefficient_at_that_power_factor_microvolt_per_K": {"300 K": -150, "600 K": -165, "900 K": -181}, "gap_of_these_bands_eV": 1.79}, "ground_state": {"method": "r²SCAN+rVV10", "program": "our DFT code", "energy_above_hull_meV_per_atom": 0, "magnetic_order_without_4f_moments": "none"}, "notes_on_the_results": {"notes": ["The bands have a gap of 1.79 eV, against a gap of 1.80 eV without spin–orbit coupling. The 4f electrons of Nd are held in the core. That leaves out their moments, which would scatter the carriers, and their levels, which may lie in the gap and trap them.", "Within 0.3 eV of their bottom, the conduction bands have minima at the zone-boundary point k = (0, 0.5, 1) (3 valleys). Here k is in the reciprocal axes of the conventional cell. Valleys with a barrier of under 15 meV between them count as one.", "The values without an axis are for grains of all orientations side by side. It can conduct under 5% as well along c as it does at best, so the coefficient there is of little use.", "The highest power factor is sought among the dopings of 10¹⁷ to 10²¹ per cm³ that give the coefficient the carriers' own sign, and leave the Fermi level within 0.5 eV of the gap. At 900 K it is still rising at one of those limits."]}, "run_times": {"this_property": ["VASP, r²SCAN single point, 2 runs (4 atoms): 16 s (49 k-points, light settings) and 38 s (196 k-points) on 4 vCPUs (AMD EPYC).", "VASP, r²SCAN single point with band energies (4 atoms, 100 k-points, bands at 111 k-points): 2.5 min on 4 vCPUs (AMD EPYC).", "VASP, r²SCAN+SOC single point with band energies, 3 runs (4 atoms, 100 k-points): from 2.6 min (bands at 48 k-points) to 10 min (bands at 239 k-points) on 16 vCPUs, summing to 22 min.", "BoltzTraP2, band interpolation and Boltzmann transport (4 atoms, 5 bands, 414 irreducible k-points): 7 s on 4 vCPUs (AMD EPYC).", "BoltzTraP2, band interpolation and search for valleys (4 atoms, 5 bands, 414 irreducible k-points): 5 s on 4 vCPUs (AMD EPYC).", "Together these used 6.1 vCPU-hours."]}}